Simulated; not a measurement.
{"series": "Core levels after adsorption of the compounds MF3 on bare monoclinic HfO₂(-111)", "what_changes": "the central atom M", "about": "These values are gathered from the members' own records, and the series may have further members that aren't given here. A pair of members is compared in the methods that have both. The methods disagree on it if two put it in opposite orders, each by more than any stated margin, and it's otherwise too close to tell if one is within that margin. Signs are counted likewise. A percentage is null where the mean size is within the margin. Agreement between methods doesn't show that they're right.", "quantities": [{"quantity": "shift of the named atom's line from the free molecule's, in eV", "methods_and_checks": ["Plane-wave PAW DFT in VASP 6.6.1, as the difference of total energies with and without a core hole, corrected on a surface for the hole's periodic images. Each functional takes the same structure, which r²SCAN+rVV10 in our DFT code relaxed, mostly from a learned potential's proposal. Each element's binding energies are tied to one measured line, so the functionals' agreement on their size shows little, and it's their changes between members that test them. The runs have a frozen core, and on our test molecules r²SCAN's 2p shifts of Al, Si, P and S were on average 6 to 7% larger than all-electron PySCF's, by up to 0.6 eV, and some metals' were off by as large a share or more. A small shift whose initial- and final-state parts nearly cancel can be off by a larger one. A member with unlike atoms of an element gives the sort that its note names. Unless the quantity names an element, that atom can be of another element from one member to the next, as the one that binds comes first. Outside metals each face has its own zero, its vacuum level, so a change of binding energy between faces includes that of their potentials, and spectra wouldn't show it as it stands. Members can differ in their site and coverage, and their own records have the known errors."], "members": [{"member": "BF3", "note": "1s of B in BF3, bonded to 3 F, and to O of the surface; counted from free BF3's B bonded to 3 F; its sort is unchecked against measurements", "r²SCAN": -3.66, "HSE06": -3.69, "PBEsol": -3.59}, {"member": "NF3", "note": "1s of N in NF3, bonded to 3 F, and to Hf of the surface; counted from free NF3's N bonded to 3 F; its own record has a doubt; its sort is unchecked against measurements. Its energy was slow to settle, probably as electrons drifted into a level that the hole pulls down, so every functional's value may include some or all of that transfer.", "r²SCAN": -1.46, "PBEsol": -1.63}]}, {"quantity": "F 1s binding energy from the clean face's vacuum level, in eV", "methods_and_checks": ["Plane-wave PAW DFT in VASP 6.6.1, as the difference of total energies with and without a core hole, corrected on a surface for the hole's periodic images. Each functional takes the same structure, which r²SCAN+rVV10 in our DFT code relaxed, mostly from a learned potential's proposal. Each element's binding energies are tied to one measured line, so the functionals' agreement on their size shows little, and it's their changes between members that test them. The runs have a frozen core, and on our test molecules r²SCAN's 2p shifts of Al, Si, P and S were on average 6 to 7% larger than all-electron PySCF's, by up to 0.6 eV, and some metals' were off by as large a share or more. A small shift whose initial- and final-state parts nearly cancel can be off by a larger one. A member with unlike atoms of an element gives the sort that its note names. Unless the quantity names an element, that atom can be of another element from one member to the next, as the one that binds comes first. Outside metals each face has its own zero, its vacuum level, so a change of binding energy between faces includes that of their potentials, and spectra wouldn't show it as it stands. Members can differ in their site and coverage, and their own records have the known errors."], "members": [{"member": "BF3", "note": "1s of F in BF3, bonded to B, and to Hf of the surface; its sort is unchecked against measurements", "r²SCAN": 691.41, "HSE06": 691.35, "PBEsol": 691.38}, {"member": "NF3", "note": "1s of F in NF3, bonded to N; its own record has a doubt; its sort is unchecked against measurements. Its energy was slow to settle, probably as electrons drifted into a level that the hole pulls down, so every functional's value may include some or all of that transfer.", "HSE06": 694.07, "PBEsol": 693.77}, {"member": "ClF3", "note": "1s of F in ClF3, bonded to Cl, and to Hf of the surface; the mean of 1 at 689.95 and 1 at 690.32 in r²SCAN; its own record has a doubt; its sort is unchecked against measurements. At least one line's energy was slow to settle, probably as electrons drifted into a level that the hole pulls down, so every functional's value may include some or all of that transfer.", "r²SCAN": 690.13, "HSE06": 690.19, "PBEsol": 690.17}]}, {"quantity": "shift from the substrate's own line, of a surface atom that the species has changed, in eV", "methods_and_checks": ["Plane-wave PAW DFT in VASP 6.6.1, as the difference of total energies with and without a core hole, corrected on a surface for the hole's periodic images. Each functional takes the same structure, which r²SCAN+rVV10 in our DFT code relaxed, mostly from a learned potential's proposal. Each element's binding energies are tied to one measured line, so the functionals' agreement on their size shows little, and it's their changes between members that test them. The runs have a frozen core, and on our test molecules r²SCAN's 2p shifts of Al, Si, P and S were on average 6 to 7% larger than all-electron PySCF's, by up to 0.6 eV, and some metals' were off by as large a share or more. A small shift whose initial- and final-state parts nearly cancel can be off by a larger one. A member with unlike atoms of an element gives the sort that its note names. Unless the quantity names an element, that atom can be of another element from one member to the next, as the one that binds comes first. Outside metals each face has its own zero, its vacuum level, so a change of binding energy between faces includes that of their potentials, and spectra wouldn't show it as it stands. Members can differ in their site and coverage, and their own records have the known errors."], "members": [{"member": "BF3", "note": "4f7/2 of surface Hf bonded to 6 O, and to F of the species; its sort is unchecked against measurements", "r²SCAN": 0.25, "HSE06": 0.27, "PBEsol": 0.23}, {"member": "NF3", "note": "4f7/2 of surface Hf bonded to 6 O, and to N of the species; its sort is unchecked against measurements", "r²SCAN": 0.26, "HSE06": 0.3, "PBEsol": 0.24}, {"member": "ClF3", "note": "4f7/2 of surface Hf bonded to 6 O, and to F of the species; the mean of 1 at -0.04 and 1 at 0.28 in r²SCAN; its sort is unchecked against measurements", "r²SCAN": 0.12, "HSE06": 0.15, "PBEsol": 0.11}], "agreement": {"margin": 0.1, "all methods": {"on_each_member's_sign": {"agree": 3, "disagree": 0}, "on_each_pair's_order": {"agree": 2, "disagree": 0, "too_close_to_tell": 1}}, "HSE06 against r²SCAN": {"on_each_member's_sign": {"agree": 3, "disagree": 0}, "on_each_pair's_order": {"agree": 2, "disagree": 0, "too_close_to_tell": 1}, "mean_difference": 0.03, "mean_absolute_difference_as_percent_of_the_mean_size": 14.3, "mean_absolute_difference_in_changes_between_members_as_percent_of_their_mean_size": null}, "PBEsol against r²SCAN": {"on_each_member's_sign": {"agree": 3, "disagree": 0}, "on_each_pair's_order": {"agree": 2, "disagree": 0, "too_close_to_tell": 1}, "mean_difference": -0.0167, "mean_absolute_difference_as_percent_of_the_mean_size": 7.9, "mean_absolute_difference_in_changes_between_members_as_percent_of_their_mean_size": null}}}]}